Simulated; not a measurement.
{"step": "AlHCl2* → AlHCl* + Cl*", "face": "η₂-CuAl(001)", "about": "Part of a network of reactions for the thermal atomic layer deposition of CuAl on itself. The slab was cut from the crystal at rev-vdW-DF2's lattice (a = 12.064, b = 4.085, c = 6.914 Å), and is 11.3 Å thick, with its lowest 70% of atoms held and Al and Cu outermost. That cell is monoclinic, with β = 124.9°. In rev-vdW-DF2 it had the lowest surface energy of 43 endings of 6 low-index faces that aren't polar, each in its smallest cell, at chemical potentials midway between those of the film's equilibria with its two neighbouring solids. In rev-vdW-DF2's tests of this slab with Cl, CO and an adatom, a finer k-mesh than the energies' moved an energy of adsorption by up to 0.02 eV (1.6%), a wider cell (where the site was the same) by 0.01 eV (1.1%), and more held layers by 0.05 eV (3.6%), where the percentages are of those energies' mean size. The film is taken to be this form of the crystal, though it may grow in another, or be amorphous.", "method": "Plane-wave PAW DFT in our DFT code. rev-vdW-DF2 made the structures and vibrations, from starts that learned potentials proposed, and r²SCAN+rVV10, optB88-vdW and RPBE are single points on those structures. optB88-vdW is close kin to rev-vdW-DF2, so their agreement shows little, and RPBE has no dispersion, so it binds large fragments too weakly. A star marks what is adsorbed. Each fragment is alone in its cell on a clean face, where a film that grows is crowded and rough. Energies are electronic, with no zero-point energy unless they say so. The slab is Al60Cu55, with its lowest 80 atoms held, in a cell of 1.23 nm² by 27.5 Å, with a dipole correction. Its k-mesh is 2×2 shifted for structures and 3×3 shifted for energies, which are extrapolated from a Gaussian smearing of 0.2 eV. Each energy had a search for lower electronic states. rev-vdW-DF2's also tested for a magnet, and the other methods have spin only where it found one. Wavenumbers are with the slab held still, so by the reduced mass the stretch of a bond to one of its atoms is too low, by up to about half where that atom is much the lighter. Reactants and products are each at their lowest found, and apart, from runs that aren't among those timed here. Free molecules and solids were relaxed in rev-vdW-DF2 too, in cells and meshes of their own, and each method has one cutoff for them and the slab. Atoms count as bonded within 1.22 times the sum of their covalent radii plus 0.1 Å, and hollows of different stacking aren't told apart.", "search": "The learned potential PET-MAD began 18 scans and 40 guesses with the bonds half made, and refined the lowest, which it also tried at 24 other places. Another learned potential climbed from 32 copies of the lowest tops. DFT tried 4 of the lowest paths, and a lower one may exist. Moves between sites and conformers are taken to be faster than the step. One calculator jumped between all these structures, which is the likely cause of any warning on its trajectory's energy.", "known_errors": ["Against 15 barriers of small molecules on Ru, Rh, Ir and NiAl, derived from measurements (three are those of functionals that match molecular beams, one of them RPBE), the mean absolute error was 0.41 eV (46% of the mean size) in rev-vdW-DF2, 0.50 (55%) in r²SCAN+rVV10, 0.35 (39%) in optB88-vdW and 0.16 (18%) in RPBE. On average rev-vdW-DF2 put the 7 from the gas 0.56 eV (77%) too low, the 5 splittings on the surface 0.29 eV (31%) too low and the 3 recombinations 0.28 eV (22%) too high. In rev-vdW-DF2, 29 differences between them of over 0.2 eV (0.87 on average) were 58% off, and 86% had the right sign. So rev-vdW-DF2 missed our pass mark (0.2 eV and 25%, with differences under 50% off and 85% right in sign). RPBE met it. Trends between faces are barely tested. No measured case had a halogen, a precursor or a large ligand, or was on Mo or a silicide.", "In all 26 whole reactions that were checked against tabulated enthalpies (of metal halides, carbonyls and RuO₄), all four methods put the way from the gaseous precursor to the film too far uphill, by a mean 1.6 to 1.9 eV a molecule (47% to 57% of the mean size). Their spread doesn't show this error, and how it's shared among the steps is unknown.", "A random 162 steps were searched again on PET-MAD alone, about three times as hard and from another seed. In rev-vdW-DF2 its top was over 0.1 eV lower (about 14% of a typical barrier) in 24, and that much higher in 11. Only 10 of the lower ones were converged saddles that lead to the products, and those were at most 0.5 eV lower.", "As a test of the program alone, VASP made r²SCAN+rVV10 single points on the same structures for 1099 steps of smaller fragments without spin. Its barriers differed from our DFT code's by a mean 0.004 eV (0.6% of their mean size), and by at most 0.03."], "outcome": "The top is a saddle that was converged on DFT's forces, with a negative curvature along its mode. DFT relaxations from its two sides gave the structures before and after it. Those could stop at 0.05 eV/Å, so either may be a shelf and no true minimum.", "top_above_the_reactants_eV": {"rev-vdW-DF2": 0.41, "r²SCAN+rVV10": 0.55, "optB88-vdW": 0.36, "RPBE": 0.27, "range": "0.28 eV, 70% of their mean size (0.19 eV without RPBE)"}, "top_above_the_free_molecule_eV": {"rev-vdW-DF2": -1.68, "r²SCAN+rVV10": -1.68, "optB88-vdW": -1.79, "RPBE": -1.03, "range": "0.76 eV, 49% of their mean size (0.11 eV without RPBE)", "signs": "agree"}, "reaction_energy_eV": {"rev-vdW-DF2": 0.07, "r²SCAN+rVV10": 0.16, "optB88-vdW": 0.04, "RPBE": -0.16, "range": "0.32 eV, 298% of their mean size (0.12 eV without RPBE)", "signs": "differ, but only by RPBE's"}, "rates": {"about": "By transition-state theory, at kT/h over the highest in free energy of the top and the two sides, with no tunnelling, diffusion or count of equivalent paths. Where two fragments meet, a constant is per site, and is to be multiplied by both coverages. The adsorbate's atoms vibrate harmonically on a rigid slab, with imaginary modes and those under 50 cm⁻¹ raised to that, which understates the entropy of what is loosely bound.", "°C": [200, 300, 400], "forward": {"rev-vdW-DF2_zero_point_change_to_the_top_eV": 0.0, "rev-vdW-DF2_prefactor_over_the_top_at_300_°C_per_s": "1.3e+13", "log10_rate_constant_per_s": {"rev-vdW-DF2": [8.8, 9.5, 10.1], "r²SCAN+rVV10": [7.3, 8.3, 9.0], "optB88-vdW": [9.3, 10.0, 10.5], "RPBE": [10.3, 10.8, 11.1], "range": [3.0, 2.5, 2.1], "range_without_RPBE": [2.0, 1.7, 1.5]}}, "backward": {"rev-vdW-DF2_zero_point_change_to_the_top_eV": 0.0, "rev-vdW-DF2_prefactor_over_the_top_at_300_°C_per_s": "2.4e+12", "log10_rate_constant_per_s": {"rev-vdW-DF2": [8.7, 9.4, 9.8], "r²SCAN+rVV10": [8.2, 8.9, 9.5], "optB88-vdW": [8.9, 9.5, 10.0], "RPBE": [7.8, 8.6, 9.2], "range": [1.1, 0.9, 0.8], "range_without_RPBE": [0.7, 0.6, 0.5]}}, "from_the_gas": {"about": "Of an ideal gas that is trapped at every collision, and then either leaves or takes this step, on 15 sites a nm².", "collisions_per_site_and_s_at_10_Pa": [8100.0, 7400.0, 6800.0], "log10_chance_per_collision": {"rev-vdW-DF2": [0.0, 0.0, 0.0], "r²SCAN+rVV10": [0.0, 0.0, 0.0], "optB88-vdW": [0.0, 0.0, 0.0], "RPBE": [0.0, 0.0, 0.0], "range": [0.0, 0.0, 0.0], "range_without_RPBE": [0.0, 0.0, 0.0]}}}, "in_rev-vdW-DF2": {"apart": {"AlHCl2*": "Al to 2 Al and 1 Cu; Cl to 1 Al (×2)", "AlHCl*": "Al to 3 Al and 1 Cu; H to 1 Al", "Cl*": "Cl to 1 Al"}, "along_the_path": {"before": {"eV_against_the_top_on_the_structures_mesh": -0.33, "parting_Al1–Cl2_Å": 2.34, "bonded": "Al to 2 Al; Cl to 1 Al; H to 1 Al"}, "top": {"eV_against_the_top_on_the_structures_mesh": 0.0, "parting_Al1–Cl2_Å": 3.31, "bonded": "Al to 2 Al; Cl to 1 Al; H to 1 Al"}, "after": {"eV_against_the_top_on_the_structures_mesh": -0.26, "parting_Al1–Cl2_Å": 4.5, "bonded": "Al to 3 Al and 1 Cu; Cl to 1 Al; H to 1 Al"}}, "at_the_top": {"bonds_to_the_slab_Å": {"Al1–Al(s)": [2.49, 3.01], "Cl2–Al(s)": [2.21], "H4–Al(s)": [1.75]}, "own_bonds_Å": {"Al1–Cl3": 2.12, "Al1–H4": 1.71}, "bader_charge_e": -1.42, "bader_charges_e": {"Al1": 1.05, "Cl2": -0.83, "Cl3": -0.81, "H4": -0.83}, "work_function_eV": {"clean": 4.09, "with_it": 4.94}, "largest_move_of_a_slab_atom_Å": 0.46, "wavenumbers_cm-1": "78i 43 54 65 77 118 235 270 472 515 1064 1508", "structure_Å": "Al1 0.00 0.00 1.99; Cl2 -1.74 2.79 2.33; Cl3 0.37 -0.85 3.90; H4 1.41 0.92 1.68; Al(s) 1.82 1.41 0.05; Al(s) -1.59 -0.19 0.08; Al(s) -1.68 3.40 0.22"}}, "notes": ["No barrier was sought between the gas and its adsorbed state."], "run_times": ["a search for a fragment's poses with the learned potential PET-MAD (119 atoms): 497 s on 16 vCPUs (AMD EPYC).", "a search for a step's saddles with the learned potential PET-MAD (119 atoms): 919 s on 16 vCPUs (AMD EPYC).", "rev-vdW-DF2 search for a saddle and its ends in our DFT code, with the learned potential PET-MAD choosing the steps, 2 runs (119 atoms): 664 to 884 s each on 16 vCPUs (AMD EPYC, Intel Xeon).", "rev-vdW-DF2 relaxation of a slab in our DFT code (115 atoms): 109 s on 16 vCPUs (Intel Xeon).", "rev-vdW-DF2 single point on a slab in our DFT code, with a search for lower electronic states, 3 runs (115 to 119 atoms): 61 to 739 s each on 16 vCPUs (Intel Xeon).", "r²SCAN+rVV10 single point on a slab in our DFT code, with a search for lower electronic states, 2 runs (115 to 119 atoms): 171 to 408 s each on 16 vCPUs (AMD EPYC, Intel Xeon).", "optB88-vdW single point on a slab in our DFT code, with a search for lower electronic states, 2 runs (115 to 119 atoms): 123 to 266 s each on 16 vCPUs (Intel Xeon).", "RPBE single point on a slab in our DFT code, with a search for lower electronic states, 2 runs (115 to 119 atoms): 43 to 113 s each on 16 vCPUs (AMD EPYC, Intel Xeon).", "searches for saddles and their ends with a learned potential, and not DFT (119 atoms): 32 s on one shared H100.", "rev-vdW-DF2 force constants of an adsorbate by finite differences in our DFT code (119 atoms): 485 s on 16 vCPUs (AMD EPYC)."]}